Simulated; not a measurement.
{"formula": "NaAgZnF4", "space_group": "Imma", "property": "point defect", "of": {"defect": "F vacancy", "site": ["F", "8i", 0.2338, 0.25, 0.0404]}, "method": {"name": "DD-RSH-CAM supercell at one k-point, with the atoms held where r²SCAN left them after a search in PBEsol, and corrected for its size", "program": "VASP 6.6.1, with our DFT code for the band gap and the permittivities, and pydefect 0.10.1 for the correction", "known_error": "Seven anion vacancies' levels were 0.2 eV from measured ones on average."}, "notes": ["Only the nearest neighbours are listed, so longer bonds may be left out.", "In our tests on seven alkali halides, DD-RSH-CAM's gap was within 0.45 eV of the measured one in five, and 0.8 and 1.3 eV too wide in the two fluorides. So this gap may be too wide, and levels may lie nearer one edge or both than is given.", "The remaining notes are on the crystal's structure and ground state.", "r²SCAN puts Cu's and Ag's filled d levels too high, so such a compound's gap is typically 1 to 2 eV too narrow, and can close."], "caution": "Some of these results are doubtful; see the notes after them.", "structure": {"cell": {"a": 6.292, "b": 6.698, "c": 9.392}, "sites": [["Na", "4a", 0, 0, 0], ["Ag", "4e", 0, 0.25, 0.6296], ["Zn", "4c", 0.25, 0.25, 0.25], ["F", "8h", 0, 0.0468, 0.244], ["F", "8i", 0.2338, 0.25, 0.0404]], "relaxed_in": "r²SCAN", "starting_structure": "a calculated one from the Alexandria database"}, "values": {"host_band_gap_eV": 7.43, "stable_charges": [1, -1], "transition_levels": [{"charges": "+1/-1", "above_valence_band_eV": 6.14, "below_conduction_band_eV": 1.29}]}, "ground_state": {"method": "r²SCAN", "program": "our DFT code", "energy_above_hull_meV_per_atom": 48, "magnetic_order": "none"}, "notes_on_the_results": {"notes": ["Charges from +1 to −1 were calculated, in a supercell of 84 atoms whose images lie 11.3 Å apart. There, at one mean-value k-point, away from Γ, VASP relaxed eight defect structures with PBEsol, and then, with r²SCAN, the best at each charge that the defect held. A relaxation stops, often at its first step in the second functional, once it is predicted to gain under 4 meV more in the first or 8 meV in the second, and that gain is counted. One that runs out of steps may have up to 50 meV left. The size correction (after Kumagai and Oba) uses a static permittivity of 5.4 to 6.9 by axis. Of two sites it is on the one that is lowest at a charge of +1, by 0.09 eV in PBEsol. Its other charges were started only there, and on another site its levels may differ.", "VASP then ran DD-RSH-CAM on three of the defect's structures and on the perfect cell, with the atoms held. Those are the states that were stable in r²SCAN or might become so, and the hybrid hasn't tested any other charge. The valence-band top is the perfect cell's highest level, moved by r²SCAN's step from its k-point to the true top, and the gap of 7.4 eV is DD-RSH-CAM's by our DFT code. DD-RSH-CAM's share of exact exchange falls from 100% at short range to 42% at long range, which is the inverse of the crystal's electronic permittivity, and is half way between at 0.3 Å.", "As the Fermi level rises through the gap, the defect's charge goes from +1 to −1. (+1/−1) lies 6.14 eV above the valence-band top and 1.29 eV below the conduction-band bottom. It takes more than one electron at once (negative U), and there the charge 0 lies 0.36 eV higher.", "Counting from the valence-band top, the study from r²SCAN's energies, in HSE06's gap of 3.8 eV, has (+1/−1) at 2.84 eV. That puts (+1/−1) 0.93 eV below HSE06's conduction-band bottom.", "At a charge of +1, its nearest Zn (at first 1.97 Å away) moves about 0.35 Å outwards, its 2 nearest Na (at first 2.26 Å away) move about 0.2 Å outwards, and its nearest Ag (at first 2.31 Å away) moves about 0.75 Å outwards. At a charge of −1, one Ag atom nearby moves 1.9 Å towards the site, and then has 4 F at 2.27 to 2.60 Å, 1 Zn at 2.53 Å and 1 Ag at 2.64 Å, while 2 other Ag atoms move 1.0 to 1.9 Å.", "At a charge of −1, DD-RSH-CAM leaves a force of 0.9 eV/Å, net of any in the perfect cell, on an atom, so that state might gain up to some tenths of an eV by relaxing."]}, "run_times": {"this_property": ["Our DFT code, r²SCAN DFPT permittivity and Born charges with their ground state (14 atoms, 72 k-points, further k-points of its own for the field's response): 29 s on 16 vCPUs (Intel Xeon).", "Our DFT code, RPA@r²SCAN dielectric matrix at one q-point with its ground state (14 atoms, 4 k-points, 826 empty bands, 150 eV screening cutoff): 11 s on 16 vCPUs (AMD EPYC).", "Our DFT code, DD-RSH-CAM single point (14 atoms, 48 k-points): 21 s on 16 vCPUs (AMD EPYC).", "Our DFT code, DD-RSH-CAM's screened stand-in single point with band energies (14 atoms, 48 k-points, bands at 1 k-point): 56 s on 16 vCPUs (Intel Xeon).", "Our DFT code, r²SCAN single point (14 atoms, 48 k-points): 10 s on 4 vCPUs (Intel Xeon).", "Our DFT code, HSE06 single point with band energies (14 atoms, 48 k-points, bands at 1 k-point): 52 s on 16 vCPUs (Intel Xeon).", "Our DFT code, r²SCAN single point with band energies (14 atoms, 5×5×5 k-mesh, bands at 4 k-points): 16 s on 4 vCPUs (Intel Xeon).", "Our DFT code, r²SCAN DFPT Γ-point phonons, permittivity and Born charges with their ground state (14 atoms, 72 k-points, further k-points of its own for the field's response): 79 s on 16 vCPUs (Intel Xeon).", "pydefect, finite-size charge corrections, 9 runs: 2 to 3 s each on 4 vCPUs, summing to 20 s.", "Its runs, timed or not, include those on the perfect crystal, and the semilocal search for the defect's structures."]}}